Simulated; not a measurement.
{"formula": "CeRuIn5", "space_group": "P4/mmm", "property": "relaxed structure and formation energy", "method": {"name": "r²SCAN", "program": "dft", "known_error": "On alloys and other crystals with few anions or none in our tests, it missed measured formation enthalpies by 0.05 eV per atom and volumes by 1.5% on average. Its competing phases and elements may have used any of our builds. Put on one zero, their energies agreed within 0.13 meV per atom in nine of ten, but about one magnetic run in fifty ended in another state."}, "notes": ["A learned potential took the relaxation's first steps, and DFT finished it. No distortion of lower symmetry was looked for, except any that an order of spins or orbitals brings, so the crystal may be unstable against one.", "The hull is built from a list of measured and predicted phases of these elements, in the same method. Most of those were relaxed by a learned potential and then loosely by DFT, which in a few left the potential's cell as it was.", "In our tests the cohesive energies of 22 transition metals missed by 0.4 eV per atom on average, and a compound carries its elements' errors in proportion.", "The states at the Fermi level are averaged over about 0.1 eV.", "A label such as In1 counts that element's sites, in the structure's order.", "The formation energy is relative to fcc Ce, hcp Ru and tetragonal In.", "Our list of phases has no other structure of this formula, so none was compared.", "r²SCAN leaves the 4f electron of trivalent Ce at the Fermi level, which can make an insulator a metal. A partly filled 4f shell has several states in r²SCAN, and a calculation can end in one that is up to 0.1 eV per atom above the lowest.", "r²SCAN can give a metal moments that are too large, or that the real one lacks, and can choose the wrong order.", "The moment on Ce is the spin alone, without the orbital moment, which opposes the spin and is usually larger."], "values": {"formation_energy_eV_per_atom": -0.424, "energy_above_hull_meV_per_atom": 2, "cohesive_energy_eV_per_atom": 3.6, "band_gap_eV": 0.0, "states_at_fermi_level_per_eV_per_atom": 0.48, "unenhanced_sommerfeld_coefficient_mJ_per_K2_per_mol_of_atoms": 1.13, "density_g_per_cm3": 8.17, "volume_Å3_per_atom": 23.68, "magnetic_order": "antiferromagnetic", "kind_of_order_is_decided_in_this_method": true, "net_moment_μB_per_formula_unit": 0.0, "dimensions_of_bonding": 3, "is_polar": false, "nearest_neighbours_Å": {"Ru–In": 2.76, "In–In": 2.93, "Ce–In": 3.3}, "neighbours": {"Ce": "12 In (8 at 3.30 and 4 at 3.31 Å)", "Ru": "8 In at 2.76 Å [cube]", "In1": "8 In at 3.30 Å and 4 Ce at 3.31 Å [cuboctahedron]", "In2": "2 Ru at 2.76 Å, 7 In (1 at 2.93, 2 at 3.30 and 4 at 3.31 Å) and 2 Ce at 3.30 Å"}, "shortest_distances_of_other_pairs_Å": {"Ce–Ru": 3.79}, "lowest_mixture_of_other_formulas": [{"formula": "Ce2RuIn8", "space_group": "P4/mmm", "share_of_atoms": 0.673, "formation_energy_eV_per_atom": -0.475, "structure_is_from": "Alexandria"}, {"formula": "RuIn3", "space_group": "P4_2/mnm", "share_of_atoms": 0.245, "formation_energy_eV_per_atom": -0.243, "structure_is_from": "the Materials Project"}, {"formula": "CeRuIn2", "space_group": "Cmcm", "share_of_atoms": 0.082, "formation_energy_eV_per_atom": -0.578, "structure_is_from": "Alexandria"}], "energy_above_that_mixture_meV_per_atom": 2}, "structure": {"cell": {"a": 4.674, "c": 7.585}, "sites": [["Ce", "1a", 0, 0, 0], ["Ru", "1b", 0, 0, 0.5], ["In", "1c", 0.5, 0.5, 0], ["In", "4i", 0, 0.5, 0.3068]], "relaxed_in": "r²SCAN", "before_relaxation": {"source": "a calculated one, made by putting other elements into a structure from the Materials Project or the Crystallography Open Database and relaxing it with the learned potential PET-OMat", "space_group": "P4/mmm", "cell": {"a": 4.713, "c": 7.572}, "sites": [["Ce", "1a", 0, 0, 0], ["Ru", "1b", 0, 0, 0.5], ["In", "1c", 0.5, 0.5, 0], ["In", "4i", 0, 0.5, 0.3046]]}}, "notes_on_the_results": {"notes": ["The relaxed crystal is itself among the listed phases, one from Alexandria."]}, "run_times": {"relaxation_and_ground_state": ["The learned potential PET-MAD, first guess at the structure, which DFT may not use (7 atoms): 16 s on 4 vCPUs (AMD EPYC).", "r²SCAN single point, 9 runs: from 9 s (7 atoms, 192 k-points, light settings) to 48 s (14 atoms, 128 k-points, spin-polarised, light settings) on 4 vCPUs (Intel Xeon), summing to 4.5 min.", "r²SCAN single point, 2 runs (14 atoms, spin-polarised): 9 s (128 k-points, light settings) and 21 s (256 k-points) on 16 vCPUs (Intel Xeon).", "r²SCAN relaxation (7 atoms, 256 k-points, spin-polarised, 5 steps): 21 s on 16 vCPUs (Intel Xeon).", "r²SCAN single point with band energies (14 atoms, 256 k-points, bands at 88 k-points, spin-polarised): 25 s on 16 vCPUs (AMD EPYC).", "Together these used 39 vCPU-minutes."]}}